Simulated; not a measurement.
{"series": "Core levels after adsorption of ethyl compounds, EtX, on amorphous HfO₂ with 6.7 OH per nm²", "what_changes": "the head group X", "about": "These values are gathered from the members' own records, and the series may have further members that aren't given here. A pair of members is compared in the methods that have both. The methods disagree on it if two put it in opposite orders, each by more than any stated margin, and it's otherwise too close to tell if one is within that margin. Signs are counted likewise. A percentage is null where the mean size is within the margin. Agreement between methods doesn't show that they're right.", "quantities": [{"quantity": "O 1s binding energy from the clean face's vacuum level, in eV", "methods_and_checks": ["Plane-wave PAW DFT in VASP 6.6.1, as the difference of total energies with and without a core hole, corrected on a surface for the hole's periodic images. Each functional takes the same structure, which r²SCAN+rVV10 in our DFT code relaxed, mostly from a learned potential's proposal. Each element's binding energies are tied to one measured line, so the functionals' agreement on their size shows little, and it's their changes between members that test them. The runs have a frozen core, and on our test molecules r²SCAN's 2p shifts of Al, Si, P and S were on average 6 to 7% larger than all-electron PySCF's, by up to 0.6 eV, and some metals' were off by as large a share or more. A small shift whose initial- and final-state parts nearly cancel can be off by a larger one. A member with unlike atoms of an element gives the sort that its note names. Unless the quantity names an element, that atom can be of another element from one member to the next, as the one that binds comes first. Outside metals each face has its own zero, its vacuum level, so a change of binding energy between faces includes that of their potentials, and spectra wouldn't show it as it stands. Members can differ in their site and coverage, and their own records have the known errors."], "members": [{"member": "EtOH", "note": "1s of O in EtOH, bonded to H and C, and to Hf of the surface; its sort is unchecked against measurements", "r²SCAN": 538.05, "HSE06": 538.07, "PBEsol": 538.0}, {"member": "EtCOOH", "note": "1s of O in EtCOOH, bonded to C, and to Hf of the surface; its sort is unchecked against measurements", "r²SCAN": 537.32, "HSE06": 537.33, "PBEsol": 537.28}], "agreement": {"margin": 0.1, "all methods": {"on_each_member's_sign": {"agree": 2, "disagree": 0}, "on_each_pair's_order": {"agree": 1, "disagree": 0}}, "HSE06 against r²SCAN": {"on_each_member's_sign": {"agree": 2, "disagree": 0}, "on_each_pair's_order": {"agree": 1, "disagree": 0}, "mean_difference": 0.015, "mean_absolute_difference_as_percent_of_the_mean_size": 0.0, "mean_absolute_difference_in_changes_between_members_as_percent_of_their_mean_size": 1.4}, "PBEsol against r²SCAN": {"on_each_member's_sign": {"agree": 2, "disagree": 0}, "on_each_pair's_order": {"agree": 1, "disagree": 0}, "mean_difference": -0.045, "mean_absolute_difference_as_percent_of_the_mean_size": 0.0, "mean_absolute_difference_in_changes_between_members_as_percent_of_their_mean_size": 1.4}}}, {"quantity": "shift of the named atom's line from the free molecule's, in eV", "methods_and_checks": ["Plane-wave PAW DFT in VASP 6.6.1, as the difference of total energies with and without a core hole, corrected on a surface for the hole's periodic images. Each functional takes the same structure, which r²SCAN+rVV10 in our DFT code relaxed, mostly from a learned potential's proposal. Each element's binding energies are tied to one measured line, so the functionals' agreement on their size shows little, and it's their changes between members that test them. The runs have a frozen core, and on our test molecules r²SCAN's 2p shifts of Al, Si, P and S were on average 6 to 7% larger than all-electron PySCF's, by up to 0.6 eV, and some metals' were off by as large a share or more. A small shift whose initial- and final-state parts nearly cancel can be off by a larger one. A member with unlike atoms of an element gives the sort that its note names. Unless the quantity names an element, that atom can be of another element from one member to the next, as the one that binds comes first. Outside metals each face has its own zero, its vacuum level, so a change of binding energy between faces includes that of their potentials, and spectra wouldn't show it as it stands. Members can differ in their site and coverage, and their own records have the known errors."], "members": [{"member": "EtOH", "note": "1s of O in EtOH, bonded to H and C, and to Hf of the surface; counted from free EtOH's O bonded to H and C; its sort is unchecked against measurements", "r²SCAN": -0.71, "HSE06": -0.69, "PBEsol": -0.83}, {"member": "EtSH", "note": "2p3/2 of S in EtSH, bonded to H and C, and to Hf of the surface; counted from free EtSH's S bonded to H and C; its sort is unchecked against measurements", "r²SCAN": -0.86, "HSE06": -0.82, "PBEsol": -0.97}, {"member": "EtCOOH", "note": "1s of O in EtCOOH, bonded to C, and to Hf of the surface; counted from free EtCOOH's O bonded to C; its sort is unchecked against measurements", "r²SCAN": -0.74, "HSE06": -0.73, "PBEsol": -0.85}, {"member": "EtI", "note": "3d5/2 of I in EtI, bonded to C, and to Hf of the surface; counted from free EtI's I bonded to C; its sort is unchecked against measurements", "r²SCAN": -0.95, "HSE06": -0.95, "PBEsol": -1.05}], "agreement": {"margin": 0.1, "all methods": {"on_each_member's_sign": {"agree": 4, "disagree": 0}, "on_each_pair's_order": {"agree": 3, "disagree": 0, "too_close_to_tell": 3}}, "HSE06 against r²SCAN": {"on_each_member's_sign": {"agree": 4, "disagree": 0}, "on_each_pair's_order": {"agree": 3, "disagree": 0, "too_close_to_tell": 3}, "mean_difference": 0.0175, "mean_absolute_difference_as_percent_of_the_mean_size": 2.1, "mean_absolute_difference_in_changes_between_members_as_percent_of_their_mean_size": 15.5}, "PBEsol against r²SCAN": {"on_each_member's_sign": {"agree": 4, "disagree": 0}, "on_each_pair's_order": {"agree": 4, "disagree": 0, "too_close_to_tell": 2}, "mean_difference": -0.11, "mean_absolute_difference_as_percent_of_the_mean_size": 13.5, "mean_absolute_difference_in_changes_between_members_as_percent_of_their_mean_size": 7.1}}}, {"quantity": "C 1s binding energy from the clean face's vacuum level, in eV", "methods_and_checks": ["Plane-wave PAW DFT in VASP 6.6.1, as the difference of total energies with and without a core hole, corrected on a surface for the hole's periodic images. Each functional takes the same structure, which r²SCAN+rVV10 in our DFT code relaxed, mostly from a learned potential's proposal. Each element's binding energies are tied to one measured line, so the functionals' agreement on their size shows little, and it's their changes between members that test them. The runs have a frozen core, and on our test molecules r²SCAN's 2p shifts of Al, Si, P and S were on average 6 to 7% larger than all-electron PySCF's, by up to 0.6 eV, and some metals' were off by as large a share or more. A small shift whose initial- and final-state parts nearly cancel can be off by a larger one. A member with unlike atoms of an element gives the sort that its note names. Unless the quantity names an element, that atom can be of another element from one member to the next, as the one that binds comes first. Outside metals each face has its own zero, its vacuum level, so a change of binding energy between faces includes that of their potentials, and spectra wouldn't show it as it stands. Members can differ in their site and coverage, and their own records have the known errors."], "members": [{"member": "EtOH", "note": "1s of C in EtOH, bonded to 2 H, O and C; its sort is unchecked against measurements", "r²SCAN": 291.41, "HSE06": 291.48, "PBEsol": 291.29}, {"member": "EtSH", "note": "1s of C in EtSH, bonded to 2 H, C and S; its sort is unchecked against measurements", "r²SCAN": 290.41, "HSE06": 290.47, "PBEsol": 290.33}, {"member": "EtCOOH", "note": "1s of C in EtCOOH, bonded to 2 O and C; its own record has a doubt; its sort is unchecked against measurements. Its energy was slow to settle, probably as electrons drifted into a level that the hole pulls down, so every functional's value may include some or all of that transfer.", "HSE06": 294.2, "PBEsol": 293.59}, {"member": "EtI", "note": "1s of C in EtI, bonded to 2 H, C and I; its sort is unchecked against measurements", "r²SCAN": 290.31, "HSE06": 290.38, "PBEsol": 290.24}]}, {"quantity": "shift from the substrate's own line, of a surface atom that the species has changed, in eV", "methods_and_checks": ["Plane-wave PAW DFT in VASP 6.6.1, as the difference of total energies with and without a core hole, corrected on a surface for the hole's periodic images. Each functional takes the same structure, which r²SCAN+rVV10 in our DFT code relaxed, mostly from a learned potential's proposal. Each element's binding energies are tied to one measured line, so the functionals' agreement on their size shows little, and it's their changes between members that test them. The runs have a frozen core, and on our test molecules r²SCAN's 2p shifts of Al, Si, P and S were on average 6 to 7% larger than all-electron PySCF's, by up to 0.6 eV, and some metals' were off by as large a share or more. A small shift whose initial- and final-state parts nearly cancel can be off by a larger one. A member with unlike atoms of an element gives the sort that its note names. Unless the quantity names an element, that atom can be of another element from one member to the next, as the one that binds comes first. Outside metals each face has its own zero, its vacuum level, so a change of binding energy between faces includes that of their potentials, and spectra wouldn't show it as it stands. Members can differ in their site and coverage, and their own records have the known errors."], "members": [{"member": "EtOH", "note": "4f7/2 of surface Hf bonded to 6 O, and to O of the species; its sort is unchecked against measurements", "r²SCAN": 0.28, "HSE06": 0.3, "PBEsol": 0.26}, {"member": "EtSH", "note": "4f7/2 of surface Hf bonded to 6 O, and to S of the species; its sort is unchecked against measurements", "r²SCAN": 0.21, "HSE06": 0.23, "PBEsol": 0.19}, {"member": "EtCOOH", "note": "4f7/2 of surface Hf bonded to 6 O, and to O of the species; its sort is unchecked against measurements", "r²SCAN": 0.39, "HSE06": 0.41, "PBEsol": 0.36}, {"member": "EtI", "note": "4f7/2 of surface Hf bonded to 6 O, and to I of the species; its sort is unchecked against measurements", "r²SCAN": 0.23, "HSE06": 0.25, "PBEsol": 0.21}], "agreement": {"margin": 0.1, "all methods": {"on_each_member's_sign": {"agree": 4, "disagree": 0}, "on_each_pair's_order": {"agree": 2, "disagree": 0, "too_close_to_tell": 4}}, "HSE06 against r²SCAN": {"on_each_member's_sign": {"agree": 4, "disagree": 0}, "on_each_pair's_order": {"agree": 3, "disagree": 0, "too_close_to_tell": 3}, "mean_difference": 0.02, "mean_absolute_difference_as_percent_of_the_mean_size": 7.2, "mean_absolute_difference_in_changes_between_members_as_percent_of_their_mean_size": null}, "PBEsol against r²SCAN": {"on_each_member's_sign": {"agree": 4, "disagree": 0}, "on_each_pair's_order": {"agree": 2, "disagree": 0, "too_close_to_tell": 4}, "mean_difference": -0.0225, "mean_absolute_difference_as_percent_of_the_mean_size": 8.1, "mean_absolute_difference_in_changes_between_members_as_percent_of_their_mean_size": null}}}]}